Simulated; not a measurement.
{"formula": "CeN", "space_group": "Fm-3m", "property": "relaxed structure and ground state", "method": {"name": "revPBE+D3", "program": "dft", "in_general": "The crystal is relaxed with density functional theory in a plane-wave PAW code, using revPBE+D3, with spin. That is revPBE, a GGA functional, with the D3(BJ) correction for dispersion forces. DFT starts from a learned potential's guess (PET-MAD or PET-OMat) where that lies near the starting structure, and from the starting structure too where the guess goes far. A few collinear magnetic orders are tried wherever a moment survives, and the relaxation keeps the starting symmetry unless such an order lowers it. All this is at 0 K, for perfectly ordered crystals, without zero-point energy, spin–orbit coupling or a Hubbard U."}, "notes": ["Ce's 4f electrons are in the valence. Functionals often place such levels poorly, and we haven't tested revPBE+D3 on them."], "values": {"volume_Å3_per_atom": 15.61, "density_g_per_cm3": 8.2, "formation_energy_eV_per_atom": -1.508, "band_gap_eV": 0.0, "magnetic_order": "ferromagnetic", "net_spin_moment_μB_per_formula_unit": 0.23, "largest_atomic_spin_moment_μB": 0.18}, "structure": {"cell": {"a": 4.998}, "sites": [["Ce", "4a", 0, 0, 0], ["N", "4b", 0.5, 0.5, 0.5]], "relaxed_in": "revPBE+D3", "starting_structure": "a measured one from the Crystallography Open Database", "before_relaxation": {"space_group": "Fm-3m", "cell": {"a": 5.011}, "sites": [["Ce", "4a", 0, 0, 0], ["N", "4b", 0.5, 0.5, 0.5]]}}, "measured": ["Measured at an unlisted temperature: a = 5.011 Å (Wyckoff, Crystal Structures, volume 1, 1963; COD 9008612). The relaxed volume is 0.8% smaller."], "notes_on_the_results": {"notes": ["Relaxed CeN: space group Fm-3m, 2 atoms in the primitive cell, 15.61 Å³ per atom, 8.20 g/cm³", "Neighbours: Ce has 6 N at 2.50 Å and 12 Ce at 3.53 Å [CeN₆ octahedron]. N has 6 Ce at 2.50 Å.", "Formation energy: −1.508 eV per atom, from fcc Ce (space group Fm-3m) and N₂ molecules.", "Magnetism: undecided, since the lowest states are too close to rank with confidence. The results here are for one of them, which is ferromagnetic, with a net moment of 0.23 μB per formula unit (μ₀M = 0.086 T). The pairs that N bridges at over 140° are Ce–N–Ce at 5.00 Å (180°). The moments within atomic spheres, whose radii are about 0.4 of each atom's shortest bond and so grow with it, are Ce 0.18 μB. DFT often gives a metal weak moments that the real one lacks, so these may not be real.", "This is the lowest state found from 12 collinear starts. On the structure relaxed from parallel spins, rougher runs with fewer k-points give the states these energies in meV per Ce: parallel, 0; no moments, +0.9. With each relaxed and with the full k-points, the best other state lies 0.4 meV per Ce higher.", "Band gap (revPBE+D3): none, so it is a metal. The density of states at the Fermi level, averaged over about 0.1 eV, is 1.20 per eV per atom. Its spin polarisation is 0%."]}, "run_times": {"this_calculation": ["revPBE+D3 single point, 24 runs: from 1 s (2 atoms, 12×12×12 k-mesh, light settings) to 25 s (4 atoms, 864 k-points, spin-polarised, light settings) on 4 vCPUs (AMD EPYC), summing to 3.2 min.", "revPBE+D3 relaxation, 6 runs (2 atoms): from 5 s (19×19×19 k-mesh, 4 steps) to 20 s (19×19×19 k-mesh, spin-polarised, 4 steps) on 4 vCPUs (AMD EPYC), summing to 61 s.", "revPBE+D3 single point with band energies (2 atoms, 19×19×19 k-mesh, bands at 232 k-points, spin-polarised): 7 s on 4 vCPUs (AMD EPYC).", "s-dftd3, D3 dispersion energies at several volumes (2 atoms): 1 s on 4 vCPUs (AMD EPYC).", "Together these used 17 vCPU-minutes."]}}